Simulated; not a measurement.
{"formula": "Sc12Co6Si", "space_group": "Im-3", "property": "electric field gradients and quadrupole couplings", "method": {"name": "r²SCAN", "program": "dft", "known_error": "In our tests on 74 crystals, none a known magnet or with a U, 83 quadrupole couplings lay typically 10% from the measured ones, but small ones can be far off, and in four salts with nearly degenerate d orbitals Fe's Mössbauer splittings were mostly 1.6 to 3 times too large."}, "notes": ["The gradients are for atoms at rest. Vzz is the tensor's principal value of largest size. A coupling is the size of eQVzz/h, for the isotope's tabulated quadrupole moment Q (Stone, IAEA, INDC(NDS)-0833, 2021).", "The gradients are those of the magnetic state, whose order, uneven filling of the orbitals or slight distortion can give a site a gradient or an asymmetry that the structure's symmetry forbids. Where it makes a site's atoms differ, the largest is given. An NQR line leaves out the hyperfine field of that order, which would split it.", "The remaining notes are on the crystal's structure and ground state.", "r²SCAN puts the magnetic metals Cr, Fe and Co too low in energy beside many of their compounds, so one that has been made can seem unstable, most of all where that element is among its competing phases.", "r²SCAN can give a metal moments that are too large, or that the real one lacks, and can choose the wrong order."], "caution": "Some of these results are doubtful; see the notes after them.", "values": {"sites": {"Sc": {"Vzz_1e21_V_per_m2": -2.29, "asymmetry": 0.31, "Vzz_axis": "at 78° to its shortest bond (to Co)", "isotope": "45Sc", "quadrupole_coupling_size_MHz": 12.2, "highest_NQR_line_MHz": 2.59}, "Co": {"Vzz_1e21_V_per_m2": 5.97, "asymmetry": 0.63, "isotope": "59Co", "quadrupole_coupling_size_MHz": 60.7, "highest_NQR_line_MHz": 12.4}, "Si": {"Vzz_1e21_V_per_m2": 0.0}}}, "structure": {"cell": {"a": 8.899}, "sites": [["Sc", "24g", 0, 0.1965, 0.2933], ["Co", "12e", 0.1198, 0, 0.5], ["Si", "2a", 0, 0, 0]], "relaxed_in": "r²SCAN", "starting_structure": "a calculated one from the Alexandria database"}, "ground_state": {"method": "r²SCAN", "program": "dft", "energy_above_hull_meV_per_atom": 68, "magnetic_order": "ferrimagnetic"}, "notes_on_the_results": {"notes": ["At Co, a coarser mesh of k-points may change the gradient by up to a quarter, or by 0.04 × 10²¹ V/m² where it is small."]}, "run_times": {"this_property": ["r²SCAN single point with electric field gradients, 2 runs (19 atoms, spin-polarised): 32 s (256 k-points) and 59 s (500 k-points) on 16 vCPUs (AMD EPYC)."]}}